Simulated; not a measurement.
{"formula": "Zr3Co6Ga2", "space_group": "Im-3m", "property": "plasma frequency and Fermi velocity", "method": {"name": "r²SCAN", "program": "The DFT code and BoltzTraP2 26.3.1", "known_error": "In our tests on 28 metals, its plasma frequencies missed the measured ones by 13% in the median and were mostly too high, most of all in the magnets Fe and FeSn, at 1.7 and 2.6 times the measured."}, "notes": ["BoltzTraP2 interpolated the bands from 444 irreducible k-points. The sums over the Fermi surface are at 300 K, without spin–orbit coupling. The plasma frequency is Drude's, unscreened. All electrons are taken to have one mean free path λ, which isn't calculated. Correlations that make electrons heavier are left out.", "These are the figures of the magnetic order that is given, and can change much with that order.", "The remaining notes are on the crystal's structure and ground state.", "r²SCAN puts the magnetic metals Cr, Fe and Co too low in energy beside many of their compounds, so one that has been made can seem unstable, most of all where that element is among its competing phases.", "r²SCAN can give a metal moments that are too large, or that the real one lacks, and can choose the wrong order."], "structure": {"cell": {"a": 8.584}, "sites": [["Zr", "12e", 0.2836, 0, 0], ["Co", "24h", 0, 0.3425, 0.3425], ["Ga", "8c", 0.25, 0.25, 0.25]], "relaxed_in": "r²SCAN", "starting_structure": "a calculated one from the Alexandria database"}, "values": {"plasma_frequency_eV": 2.03, "rms_fermi_velocity_1e5_m_per_s": 1.59, "resistivity_times_mean_free_path_1e-16_ohm_m2": 25.0, "spin_polarisation_of_current_percent": 77}, "ground_state": {"method": "r²SCAN", "program": "dft", "energy_above_hull_meV_per_atom": 55, "magnetic_order": "ferromagnetic"}, "notes_on_the_results": {"notes": ["The mean plasma frequency is 1.91 eV for the majority spin and 0.68 eV for the minority spin, which add in squares. In these sums the two spins have 0.35 and 0.55 states per eV and atom, with root-mean-square velocities of 2.41 and 0.69 × 10⁵ m/s. With one relaxation time, the current's spin polarisation is 77%, in favour of the majority spin."]}, "run_times": {"this_property": ["r²SCAN single point with band energies, 14 runs (22 atoms, 7×7×7 k-mesh, spin-polarised): from 14 s (bands at 20 k-points) to 2.8 min (bands at 160 k-points) on 16 vCPUs, summing to 17 min.", "BoltzTraP2, band interpolation and Boltzmann transport, 5 runs (22 atoms): from 10 s (30 bands, 20 irreducible k-points) to 24 s (31 bands, 444 irreducible k-points) on 4 vCPUs (AMD EPYC), summing to 67 s.", "Together these used 4.7 vCPU-hours."]}}